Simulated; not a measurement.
{"formula": "Ag4Au3Sn", "space_group": "Immm", "property": "Mössbauer parameters", "of": {"nucleus": "197Au"}, "method": {"name": "r²SCAN", "program": "dft", "known_error": "Those of linear gold(I) were 11 to 38% too small, and those of square-planar gold(III) up to 1.9 mm/s off, most of all where the measured one is near zero."}, "notes": ["Spin–orbit coupling is left out, which can move the gradients at and beside Au and Sn. In our tests it moved some heavy elements' by next to nothing, and Bi's in Bi₂Se₃ by over half."], "structure": {"cell": {"a": 4.899, "b": 4.901, "c": 12.159}, "sites": [["Ag", "4i", 0, 0, 0.2472], ["Ag", "4j", 0.5, 0, 0.1272], ["Au", "2a", 0, 0, 0], ["Au", "4j", 0.5, 0, 0.3716], ["Sn", "2c", 0.5, 0.5, 0]], "relaxed_in": "r²SCAN", "starting_structure": "a calculated one from the Alexandria database"}, "values": {"sites": {"Au1": {"isomer_shift_mm_per_s": null, "quadrupole_splitting_mm_per_s": 0.86, "Vzz_1e21_V_per_m2": 7.45, "asymmetry": 0.77, "Vzz_axis": "along a"}, "Au2": {"isomer_shift_mm_per_s": null, "quadrupole_splitting_mm_per_s": 0.71, "Vzz_1e21_V_per_m2": 6.68, "asymmetry": 0.14, "Vzz_axis": "along a"}}}, "ground_state": {"method": "r²SCAN", "program": "dft", "energy_above_hull_meV_per_atom": 77, "magnetic_order": "none"}, "notes_on_the_results": {"notes": ["The parameters are for atoms at rest. Velocities are for the γ ray of 77.3 keV. The splitting has the sign of eQVzz, for the ground level's tabulated quadrupole moment Q of +547 mb (Stone, IAEA, INDC(NDS)-0833, 2021). A site's number counts its element's sites in the structure's order.", "At Au1 the isomer shift comes out as +0.23 mm/s.", "At Au2 the isomer shift comes out as +1.27 mm/s.", "By Löwdin's projections in the DFT code, Au1's d orbitals hold 9.79 electrons, and dxy + dx²−y² − (dxz + dyz)/2 − dz² is −0.01, with z along the axis of Vzz; Au2's d orbitals hold 9.76 electrons, and dxy + dx²−y² − (dxz + dyz)/2 − dz² is +0.03, with z along the axis of Vzz. These counts move charge from anions to cations, so they compare only between sites with like neighbours, and to about 0.03 electron. A positive imbalance makes Vzz more positive, but uneven p orbitals, which aren't counted, often outweigh it.", "The isomer shift is against a source in Pt, from the density at the nucleus by a straight line that is fitted to the measured shifts of 12 sites. It misses those by nearly a fifth of their range, so the shift isn't given as a value."]}, "run_times": {"this_property": ["r²SCAN single point with electric field gradients (8 atoms, 3,087 k-points): 52 s on 16 vCPUs (Intel Xeon).", "r²SCAN single point with electric field gradients on a coarser k-mesh as a check (8 atoms, 1,280 k-points): 73 s on 4 vCPUs (Intel Xeon).", "r²SCAN single point (8 atoms, 600 k-points): 31 s on 4 vCPUs (AMD EPYC).", "Together these used 21 vCPU-minutes."]}}